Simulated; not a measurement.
{"film": "amorphous Ga–Zn oxide (Ga:Zn = 1:1)", "defect": "one N in place of an O", "series": "N atoms in place of O in amorphous Ga–Zn oxide (Ga:Zn = 1:1), from site to site", "method": "Plane-wave PAW DFT in our DFT code, at the one k-point (¼, ¼, ¼) and at the film's own fixed lattice. r²SCAN found the structures, with the middle of a smooth cutoff at 330 eV in the searches and then at 540 eV. HSE06, DD-PBE0 and HISS are single points at those structures, at 510 eV. DD-PBE0 has 1/ε∞ = 0.306 of exact exchange, by the film's calculated ε∞, and HISS is a double range-separated hybrid. An even number of electrons was relaxed without spin, and then tested for a lower magnetic state in r²SCAN, but not in the hybrids. \"HSE06, relaxed\" is no single point, but has each structure converged again in HSE06. At each charge DFT relaxed starting structures about the site. Where a first round of those gave a form of the wanted sort, with an even number of electrons, a learned potential proposed more. The lowest form of that sort was taken, which needn't be the lowest in the cell. Where hops were searched, it then settled, step by step, into any lower minimum that it reaches with its charge kept, either over less than 0.2 eV or, if that minimum is no hop away, by a way no higher than its lowest hop. The film wasn't annealed about it. At −1 it's the ion N³⁻ at the chosen O's site, or within 2.5 Å of it. At 0 that N has one hole, and at +1 it's bonded to a neighbouring O, wherever the two then lie. A lone N with two holes, or one that is bonded to several O, wasn't searched. A single hole counts as trapped if two atoms have at least 0.45 of its spin in r²SCAN, by Hirshfeld's moments. r²SCAN tends to spread a hole, and to distort the film too little about it. It may find none where a hybrid would, and the hybrids' single points may bind one too weakly. That, or a missed form, would make the correlation energy U too low. A formation energy has the Fermi level at the same method's conduction edge, counts N from ½N₂ and O from ½O₂ at rest, and has Kumagai and Oba's correction for a charge's images. A level (q/q′) is the Fermi level at which those charges' lowest forms tie. Unless they say otherwise, levels are counted from the same method's conduction edge in the perfect cell, with its atoms at rest, so a positive one is in the band. The valence edge is that cell's highest filled level, and a level under it means that the holes would rather be in the band. Two charges' forms may lie at different places, and what is calculated from both then includes the energy of that move. The edges are from a 2×2×2 mesh through Γ. Electrons that spread over more than a quarter of the atoms are the band's, and give no value. Atoms' charges and spins, lengths and harmonic wavenumbers are r²SCAN's, the last with all but the defect's own atoms held. A free energy adds the ideal gases, those atoms' modes and an O₂'s spin states, less the chosen O's three modes for each O of the film that those atoms include or replace, and no other change in the film's vibrations or edges. To see whether the glass itself had relaxed, each of r²SCAN's forms was undone and relaxed, which can miss a gain. A form one hop away wasn't, and may include one. It's the end of a hop that was recorded, and others may end lower. In, Ga and Zn count as bonded to O, F or N within 2.65, 2.35 and 2.5 Å, and to Cl within 0.35 more. Two anions are bonded within 2.1 Å, or 2.3 with Cl. A metal's count of O leaves out an added O₂. Its bond to O is broken or made if it passes that length by 0.15 Å on both sides. Coordinates are in Å from the middle of the defect's anions, or from the O that has most of a lone hole, as are a form's distances to the chosen site and to other forms. The film's change leaves out any atom that is added or taken out, with its bonds.", "film's_making": "The film is modelled by 8 cubic, periodic and stoichiometric cells of 162 atoms, with no surface and no hydrogen of their own. A learned potential cooled each from a melt, at 10 K/ps from 1,900 to 700 K, at no pressure. r²SCAN relaxed the cells to zero pressure, though a cube keeps a shear stress of about 1 GPa, and aged them: it put a vacancy (neutral, and +2) or a proton at each O, or a hydride beside each metal atom, relaxed, undid that and relaxed again, and kept any form that was over 0.04 eV lower with no O–O or metal–metal bond. A wider search can still find lower ones. A sputtered or ALD film isn't made so, and its structure may differ.", "known_errors": "At 30 sites of ten such defects in three compositions, r²SCAN's search was repeated with up to twice the starts and other random shakes. Of their 55 forms, 51 kept their energy within 0.05 eV. The other four differed by 0.3 to 0.5 eV (20 to 35% of r²SCAN's mean gap), two each way, so a search can miss a lower form. In cells four times as large, relaxed again in r²SCAN at the lower cutoff and with no new search, 55 formation energies moved by 0.13 eV, and 39 levels by 0.12 (root mean squares; both about 9% of that gap). Those of charged added O, of two holes and of two trapped electrons moved by up to 0.5. At the same structures, 16 r²SCAN levels differed in VASP by 0.04 eV, and 47 formation energies by 0.08 (root mean squares; 3 and 6% of that gap). From each method's conduction edge, 27 two-electron levels of added O, and of N, F or Cl in an O's place, lay on average 0.60 eV higher in r²SCAN than in the RPA with G₀W₀'s edge, and 0.42 higher in HSE06 (20 and 14% of G₀W₀'s gap). DD-PBE0's and HISS's differed from the RPA's by 2 and 4% of it (root mean squares).", "lab_check": "No energy or level of this defect in an amorphous film was compared with a measurement, so those and their trends with composition are unchecked. In crystals, the enthalpies of making Zn₃N₂, GaN and InN from their metals' oxides and N₂, with O₂ given off, were compared with measured ones, at 298 K and with r²SCAN's harmonic modes. HSE06's were 8% too low (0.39 eV for each N; a root mean square), which misses our bar of 0.2 eV, DD-PBE0's 8%, r²SCAN's 6% and HISS's 3%. HSE06's changes between metals were off by 22% of the measured changes, within our bar of 50%. In crystalline ZnO, the (0/−1) level's depth under the conduction edge was compared with a measured optical threshold. HSE06's was 45% too shallow (0.95 eV), which misses our bar of 0.3 eV, r²SCAN's 72%, DD-PBE0's 30% and HISS's 27%, though a threshold can overstate a level's depth. There HSE06 puts most of the neutral form's hole on N, as is observed. The level's change between oxides is unchecked. HSE06's gap of amorphous InGaZnO₄ is 21% under measured ones, and DD-PBE0's and HISS's are 8 to 9% over.", "cell": {"atoms": "Ga36 Zn36 O90", "side_Å": 12.65, "film's_density_g/cm³": 5.17}, "site": "cell 8, site 152 (Ga2Zn), an O that was chosen at random, apart from its cell's others", "that_O_in_the_perfect_film": {"its_metals_(and_how_many_O_each_has)": "Ga at 1.84 Å (4 O), Ga at 1.86 Å (4 O), Zn at 1.94 Å (4 O)", "Bader_charge_e": -1.32, "electron's_potential_energy_over_the_mean_at_O_eV": 0.06, "atoms_within_3.5_Å_of_it_xyz": "O 0.00 0.00 0.00; Ga -1.59 0.90 0.18; Ga 0.68 -0.45 -1.67; Zn 1.25 -0.47 1.41; O 2.58 0.74 0.80; O 1.65 -1.93 -1.31; O -1.89 1.64 -1.47; O -2.81 -0.30 0.74; O 1.72 1.00 -2.22; Zn 2.17 1.99 -0.59; O -1.56 2.20 1.48; O -0.55 -0.86 -2.98; O 1.59 -2.54 1.38; O 0.58 3.22 -0.39; O -0.81 -3.09 -0.89; Zn -2.16 0.10 -2.56; Ga 0.88 -3.34 -0.22"}, "cell's_gap_eV": {"r²SCAN": 1.34, "HSE06": 2.56, "DD-PBE0": 3.82, "HISS": 3.46, "HSE06, relaxed": 2.6}, "calculated_static_permittivity_in_the_correction": 10.8, "charges": [{"charge": "+1", "starting_structures": "33", "it_is": "N bonded to an O", "bonds": ["O–N at 1.497 Å"], "its_anions": [{"atom": "O", "its_metals_(and_how_many_O_each_has)": "Ga at 2.02 Å (5 O)", "Bader_charge_e": -0.87}, {"atom": "N", "its_metals_(and_how_many_O_each_has)": "Ga at 1.92 Å (3 O), Ga at 1.93 Å (3 O), Zn at 2.01 Å (3 O)", "Bader_charge_e": -0.95}], "from_the_chosen_site_Å": 0.98, "film's_change": {"furthest_move": "O by 2.91 Å", "move_over_0.5_Å": "6 O, 4 Zn and 2 Ga", "bonds_broken": "5 Ga–O and 8 Zn–O", "bonds_made": "2 Ga–O and 5 Zn–O"}, "atoms_within_3.5_Å_xyz": "O -0.29 -0.69 0.00; N 0.29 0.69 0.00; Ga 1.10 0.66 -1.75; Ga -1.17 1.89 0.32; Zn 1.61 0.51 1.51; Ga 1.16 -2.06 -0.30; O 1.81 -1.00 -1.69; O -2.42 0.77 1.00; Ga -2.73 -0.74 0.03; O 2.02 -1.54 1.35; O -2.46 -0.69 -1.81; Zn -1.63 1.02 -2.50; O -0.27 -3.18 -0.81; O -1.67 2.53 -1.33; O 0.08 0.58 -3.32; Zn -1.39 -2.31 -2.18; O -2.45 -2.18 1.12; O 2.99 1.60 0.75", "its_own_atoms'_wavenumbers_cm⁻¹": [818, 712, 557, 448, 318, 246], "highest_filled_Kohn–Sham_level,_where_it's_over_the_valence_edge_and_lies_at_the_defect,_from_the_conduction_edge_eV": {"HSE06, relaxed": -2.4}, "formation_energy_eV": {"r²SCAN": 5.72, "HSE06": 5.96, "DD-PBE0": 6.58, "HISS": 6.68, "HSE06, relaxed": 5.96}, "of_which_the_images'_correction_in_r²SCAN_eV": 0.09, "to_add_for_a_free_energy_eV": {"against": "1 bar of N₂ and 0.2 bar of O₂"}}, {"charge": "0", "starting_structures": "8, of which 1 shared their charge with a band, or had no bond to hold it", "its_anions": [{"atom": "N", "its_metals_(and_how_many_O_each_has)": "Ga at 1.89 Å (3 O), Ga at 1.91 Å (3 O), Zn at 1.93 Å (3 O)", "Bader_charge_e": -1.17, "spin": 0.78}], "atoms_with_at_least_0.1_of_the_hole's_spin": [{"atom": "N", "its_metals_(and_how_many_O_each_has)": "Ga at 1.89 Å (3 O), Ga at 1.91 Å (3 O), Zn at 1.93 Å (3 O)", "Bader_charge_e": -1.17, "spin": 0.78, "is_the_defect's_own_atom": true}], "from_the_chosen_site_Å": 0.05, "film's_change": {"furthest_move": "O by 0.10 Å"}, "atoms_within_3.5_Å_xyz": "N 0.00 0.00 0.00; Ga -1.61 0.98 0.14; Ga 0.72 -0.46 -1.71; Zn 1.24 -0.42 1.42; O 2.59 0.77 0.78; O -2.82 -0.25 0.70; O 1.69 -1.96 -1.40; O -1.95 1.71 -1.51; O 1.77 1.00 -2.24; Zn 2.21 2.01 -0.63; O -1.57 2.27 1.44; O -0.53 -0.83 -3.03; O -0.78 -3.01 -0.89; O 1.63 -2.52 1.35; O 0.60 3.22 -0.42; Zn -2.11 0.15 -2.58; Ga 0.92 -3.32 -0.26", "formation_energy_eV": {"r²SCAN": 4.43, "HSE06": 4.53, "DD-PBE0": 4.54, "HISS": 4.59, "HSE06, relaxed": 4.53}}, {"charge": "−1", "starting_structures": "24", "it_is": "a nitride ion", "its_anions": [{"atom": "N", "its_metals_(and_how_many_O_each_has)": "Ga at 1.83 Å (3 O), Ga at 1.85 Å (3 O), Zn at 1.90 Å (3 O), Zn at 2.23 Å (4 O)", "Bader_charge_e": -1.62}], "from_the_chosen_site_Å": 0.3, "film's_change": {"furthest_move": "Zn by 1.13 Å", "move_over_0.5_Å": "3 Zn", "bonds_broken": "2 Zn–O", "bonds_made": "1 Zn–O"}, "atoms_within_3.5_Å_xyz": "N 0.00 0.00 0.00; Ga -1.70 0.65 0.11; Ga 0.55 -0.76 -1.60; Zn 0.98 -0.68 1.48; Zn 1.61 1.49 -0.37; O 2.46 0.53 1.05; O 1.62 0.69 -2.21; O -2.10 1.55 -1.51; O -1.76 1.98 1.45; O 1.52 -2.27 -1.36; O -3.02 -0.46 0.63; O 0.41 3.10 -0.24; O -0.70 -1.08 -2.98; Ga -0.30 3.08 1.53; O 1.46 -2.81 1.42", "its_own_atoms'_wavenumbers_cm⁻¹": [803, 677, 336], "highest_filled_Kohn–Sham_level,_where_it's_over_the_valence_edge_and_lies_at_the_defect,_from_the_conduction_edge_eV": {"r²SCAN": -0.89, "HSE06": -1.88, "DD-PBE0": -3.08, "HISS": -2.66, "HSE06, relaxed": -1.96}, "formation_energy_eV": {"r²SCAN": 4.01, "HSE06": 3.74, "DD-PBE0": 3.25, "HISS": 3.5, "HSE06, relaxed": 3.72}, "of_which_the_images'_correction_in_r²SCAN_eV": 0.13, "to_add_for_a_free_energy_eV": {"against": "1 bar of N₂ and 0.2 bar of O₂", "100 °C": -0.05}}], "between_the_charges'_forms_in_r²SCAN_Å": {"+1 and 0": 1.0, "+1 and −1": 1.3, "0 and −1": 0.3}, "levels_from_the_conduction_edge_eV": {"(+1/−1)": {"r²SCAN": -0.86, "HSE06": -1.11, "DD-PBE0": -1.66, "HISS": -1.59, "HSE06, relaxed": -1.12}, "(+1/0)": {"r²SCAN": -1.29, "HSE06": -1.42, "DD-PBE0": -2.04, "HISS": -2.09, "HSE06, relaxed": -1.43}, "(0/−1)": {"r²SCAN": -0.42, "HSE06": -0.79, "DD-PBE0": -1.29, "HISS": -1.1, "HSE06, relaxed": -0.81}}, "those_levels_over_the_valence_edge_eV": {"(+1/−1)": {"r²SCAN": 0.48, "HSE06": 1.45, "DD-PBE0": 2.15, "HISS": 1.87, "HSE06, relaxed": 1.47}, "(+1/0)": {"r²SCAN": 0.05, "HSE06": 1.13, "DD-PBE0": 1.78, "HISS": 1.37, "HSE06, relaxed": 1.16}, "(0/−1)": {"r²SCAN": 0.91, "HSE06": 1.76, "DD-PBE0": 2.52, "HISS": 2.36, "HSE06, relaxed": 1.78}}, "correlation_energy_U,_the_second_electron's_level_less_the_first's_eV": {"r²SCAN": 0.86, "HSE06": 0.63, "DD-PBE0": 0.74, "HISS": 0.99, "HSE06, relaxed": 0.62}, "stablest_of_these_charges_at_the_conduction_edge,_before_any_hop": {"r²SCAN": "−1", "HSE06": "−1", "DD-PBE0": "−1", "HISS": "−1", "HSE06, relaxed": "−1"}, "those_methods_agree_on_it": true, "formation_energy_of_this_site's_bare_vacancy,_before_any_settling_elsewhere,_by_charge_eV": {"+2": {"r²SCAN": 4.21, "HSE06": 4.58, "DD-PBE0": 5.71, "HISS": 5.63, "HSE06, relaxed": 4.6}, "0": {"r²SCAN": 3.55, "HSE06": 3.42, "DD-PBE0": 3.54, "HISS": 3.86, "HSE06, relaxed": 3.42}}, "energy_of_filling_it_from_½N₂,_with_electrons_at_the_conduction_edge_eV": {"from charge 0 to −1": {"r²SCAN": 0.46, "HSE06": 0.32, "DD-PBE0": -0.29, "HISS": -0.36, "HSE06, relaxed": 0.3}, "from charge +2 to −1": {"r²SCAN": -0.2, "HSE06": -0.84, "DD-PBE0": -2.46, "HISS": -2.13, "HSE06, relaxed": -0.89}}, "note_on_the_runs": "A run of rough relaxations has up to four, with the time of all and the steps of the longest.", "run_times": ["rough r²SCAN relaxations of a search, in our DFT code, 34 runs (162 atoms): 56 to 2,216 s each on 4 vCPUs (AMD EPYC, Intel Xeon).", "relaxations with a learned potential, and not DFT, 2 runs (162 atoms): 5 to 6 s each on one shared H100.", "r²SCAN relaxation and single point, in our DFT code, 6 runs (162 atoms): 173 to 511 s each on 8 vCPUs (AMD EPYC, Intel Xeon).", "single points in HSE06, DD-PBE0, HISS, with the search for lower states, in our DFT code, 4 runs (162 atoms): 40 to 98 s each on one H100.", "HSE06 relaxation and single point, in our DFT code, 4 runs (162 atoms): 21 to 50 s each on one H100.", "r²SCAN force constants by finite differences, in our DFT code, 3 runs (162 atoms): 182 to 552 s each on 8 vCPUs (AMD EPYC, Intel Xeon).", "the molecule N₂ in each method, with its modes, in our DFT code (2 atoms): 127 s on 8 vCPUs (AMD EPYC).", "the molecule O₂ in each method, in our DFT code (2 atoms): 79 s on one H200.", "single points in r²SCAN, HSE06, DD-PBE0, HISS, with the search for lower states, in our DFT code (162 atoms): 129 s on one H100.", "single points in HSE06, with the search for lower states, in our DFT code (162 atoms): 43 s on one H100."]}